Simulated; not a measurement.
{"material": "amorphous Ga₂₇Ge₅Te₄₇Se₂₁", "nominal_atomic_percent": {"Ga": 27.0, "Ge": 5.0, "Se": 21.0, "Te": 47.0}, "how_its_cells_were_made": "A learned potential (a NEP) cooled 6 melts of about 100 atoms (starting temperature 1200 K) at 0.7 K/ps, under 0.3 GPa, and another, PET-MAD, annealed them. VASP, in r²SCAN+rVV10 without spin, then relaxed each glass's atoms and volume at 0 K. The melts were cooled under a load, which was chosen to bring six trial glasses near their measured densities. So fast a quench leaves more disorder than a real glass has, and the composition may really crystallise or unmix.", "cell": "Number 3 of 6. One cell's values scatter about the glass's.", "atoms_in_the_cell": {"Ga": 26, "Ge": 5, "Se": 21, "Te": 46}, "structure": {"method": "A learned potential's quench, last relaxed in r²SCAN+rVV10 by our DFT code.", "cubic_cell_side_angstrom": 14.616, "positions_angstrom": {"Ga": [[9.32, 0.78, 8.22], [13.34, 5.53, 14.44], [4.14, 10.33, 0.25], [1.25, 0.74, 10.88], [0.83, 11.32, 1.44], [13.91, 8.59, 2.01], [12.25, 5.87, 10.82], [0.67, 6.77, 9.15], [2.15, 7.58, 1.38], [11.93, 0.31, 5.42], [13.1, 13.62, 8.78], [6.35, 7.37, 7.24], [9.26, 9.39, 11.74], [12.76, 9.43, 9.29], [12.17, 11.83, 3.1], [3.04, 2.01, 13.18], [11.49, 10.66, 6.59], [0.02, 5.08, 3.48], [1.98, 3.79, 1.44], [10.71, 1.03, 1.53], [6.04, 10.53, 9.61], [2.22, 3.63, 9.86], [2.26, 13.75, 0.02], [5.01, 2.14, 1.55], [8.03, 6.01, 10.18], [6.78, 3.59, 8.08]], "Ge": [[10.97, 14.4, 12.29], [9.46, 5.54, 13.33], [3.4, 8.87, 7.25], [14.11, 8.53, 5.78], [9.56, 8.15, 3.52]], "Se": [[11.64, 11.6, 8.81], [9.79, 11.46, 3.11], [13.04, 10.67, 1.17], [4.16, 10.9, 2.59], [12.03, 8.36, 7.2], [2.82, 4.27, 13.91], [1.38, 13.46, 2.21], [14.11, 3.83, 1.45], [13.62, 4.62, 12.33], [2.98, 2.13, 2.78], [0.45, 9.11, 9.78], [0.21, 2.4, 9.55], [4.13, 7.9, 0.17], [0.14, 7.58, 14.59], [1.43, 9.39, 2.93], [3.56, 1.78, 10.81], [2.32, 5.77, 2.95], [13.88, 14.48, 6.73], [8.41, 10.62, 9.88], [0.91, 0.83, 13.38], [6.12, 4.58, 10.13]], "Te": [[4.87, 8.11, 9.34], [3.69, 12.73, 6.59], [7.04, 14.58, 9.38], [5.78, 4.31, 0.16], [13.19, 5.43, 8.47], [11.47, 0.82, 9.89], [7.05, 1.62, 3.21], [6.19, 11.81, 7.25], [11.7, 1.74, 13.82], [3.04, 4.08, 7.18], [7.63, 8.94, 1.76], [8.46, 13.79, 12.66], [2.32, 5.94, 10.9], [10.58, 3.36, 2.81], [13.63, 11.22, 5.19], [8.27, 0.08, 1.13], [5.44, 14.2, 4.26], [12.2, 12.12, 12.62], [8.42, 3.41, 14.51], [4.66, 11.97, 11.28], [2.04, 11.03, 8.08], [0.1, 3.25, 5.3], [11.89, 3.04, 5.23], [4.69, 0.25, 14.27], [1.92, 11.23, 13.67], [11.04, 6.67, 0.44], [0.43, 12.94, 10.37], [6.15, 11.12, 13.43], [9.32, 3.35, 7.74], [7.67, 7.38, 12.51], [12.85, 7.02, 3.82], [1.86, 6.7, 6.66], [10.04, 4.45, 10.97], [12.62, 14.41, 2.89], [5.91, 7.0, 2.67], [5.64, 5.03, 6.06], [5.39, 9.08, 5.44], [5.49, 1.41, 7.59], [6.42, 11.95, 2.91], [8.01, 5.91, 4.23], [9.62, 13.99, 6.05], [8.79, 7.17, 7.98], [9.91, 11.0, 13.76], [11.78, 8.43, 11.49], [9.17, 10.32, 5.32], [7.58, 1.69, 11.74]]}}, "density": {"method": "The volume that VASP's r²SCAN+rVV10 gave after the learned potential's quench.", "known_error": "It was about 4% under the measured density in 32 chalcogenide glasses and films.", "g_per_cm3": 5.16}, "thermal_conductivity": {"method": "Calculated by the harmonic theory of Allen and Feldman, in r²SCAN+rVV10 without spin, by our plane-wave PAW DFT code. That relaxed the cell's atoms again at its volume, to 0.003 eV/Å, and found its force constants by perturbation theory, at 420 eV and Γ. They were interpolated to 4×4×4 wavevectors. The long-ranged forces of the Born charges are left out in this cell, where the filled and empty levels at that k-point, which may be a defect's, lie within 0.5 eV, and the levels there are smeared by 0.05 eV. A mode's diffusivity sums its couplings to the others by the heat flux, and we gave that sum's delta function a Gaussian's standard deviation of 0.36 meV, which is four spacings of the lower half of the modes. The modes have Bose–Einstein statistics, and the structure is frozen at every temperature. Anharmonicity, the long free paths of sound waves, any electrons' heat and a film's interfaces are left out.", "known_error": "It usually reads low, and it failed its check on changes. For about 35 chalcogenide glasses and films at room temperature, it gave a median of about 0.75 of the measured value, and 0.6 to 1.15 for eight in ten. Most bulk selenides read about 0.7, as did Ge₂Sb₂Te₅, the best-measured film, while one laboratory's films and two Te-rich glasses mostly read high. It followed the changes among bulk Ge–Ga–Se glasses, but among like tellurides it did worse than assuming none. Other temperatures are unchecked, and many such glasses soften or crystallise below 600 K.", "at_300_k_w_per_m_k": 0.149, "along_x_y_and_z_at_300_k_w_per_m_k": [0.15, 0.16, 0.136], "by_temperature_w_per_m_k": {"100 K": 0.138, "150 K": 0.144, "200 K": 0.147, "250 K": 0.148, "300 K": 0.149, "400 K": 0.149, "500 K": 0.15, "600 K": 0.15}}, "run_times": ["r²SCAN+rVV10 relaxation, perturbation theory and Allen–Feldman sums in our DFT code (98 atoms): 3,632 s on 16 vCPUs (AMD EPYC)."]}